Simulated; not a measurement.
{"formula": "GeTe", "space_group": "R-3m", "property": "one free layer's structure and bands, and the energy to peel it off the crystal", "method": {"name": "r²SCAN+rVV10, with HSE06 for the gap that is marked so", "program": "dft", "known_error": "In our tests its exfoliation energies lay within the wide scatter of measurements for three crystals and 35% under the one measurement for a fourth, the gaps of 11 monolayers were on average a fifth narrower than tunnelling spectra give on a substrate (which itself narrows them), and the ionisation energies of three dichalcogenides were within 0.15 eV of the usual values on a substrate, so that with the narrow gaps their affinities came out 0.4 to 0.6 eV too large, while wide-gap BN's ionisation energy was 1.5 eV too small. Those tests were all without HSE06."}, "notes": ["Those differ slightly, which adds to the error of any difference between the runs, and can by itself fail a check.", "Energies are for each Å² that the layer has in the crystal.", "The layer is polar, so its ionisation energies and affinities are for its lower face and then its upper one, by the heights in its structure.", "The layer's other figures leave out spin–orbit coupling.", "The layer was relaxed with about 14 Å of vacuum between its images, keeping its symmetry, and wasn't tested for distortions or unstable vibrations. Its cell is converged to about 0.3% by its stress, with any steps made between relaxations in fixed cells.", "The space group and the ground state are the bulk crystal's, as are the sizes of the errors in the later notes, though their warnings about the method hold for the layer too."], "caution": "Some of these results are doubtful; see the notes after them.", "values": {"exfoliation_energy_meV_per_Å2": 30.5, "exfoliation_energy_meV_per_atom": 211, "layer_band_gap_eV": 2.04, "layer_gap_is_direct": false, "layer_least_direct_gap_eV": 2.45, "layer_valence_top_at": "Γ", "layer_conduction_bottom_at": "a point 0.6 of the way from Γ to M", "layer_band_gap_hse06_eV": 2.35, "layer_band_gap_with_spin_orbit_eV": 1.74, "layer_ionisation_energy_eV": [5.46, 5.53], "layer_electron_affinity_eV": [3.42, 3.49], "layer_step_in_vacuum_level_eV": 0.06, "layer_magnetic_order": "none", "layer_thickness_between_outermost_nuclei_Å": 1.55, "layer_strain_when_freed_percent": -2.8, "layer_spacing_in_the_crystal_Å": 4.1, "shortest_contact_between_layers_Å": 2.95}, "structure": {"free_layer": {"layer_group_in_its_standard_setting": "p3m1", "cell": {"a": 3.892, "b": 3.892, "gamma": 120.0}, "columns": ["element", "x", "y", "height_Å"], "atoms": [["Ge", 0.0, 0.0, -0.773], ["Te", 0.3333, 0.6667, 0.773]], "relaxed_in": "r²SCAN+rVV10"}, "bulk_crystal": {"cell": {"a": 4.002, "c": 24.623}, "sites": [["Ge", "6c", 0, 0, 0.204], ["Te", "6c", 0, 0, 0.4024]], "relaxed_in": "r²SCAN+rVV10", "starting_structure": "a calculated one from the Alexandria database"}}, "ground_state": {"method": "r²SCAN+rVV10", "program": "dft", "energy_above_hull_meV_per_atom": 0, "magnetic_order": "none"}, "notes_on_the_results": {"notes": ["Where the edges lie is less sure than the gap, since other valleys may come close.", "In HSE06, by the DFT code, at the same positions and without spin–orbit coupling or a dipole correction, the layer's gap is 2.35 eV, indirect by 0.46 eV. The crystal's gap in HSE06 is zero.", "In the DFT code's r²SCAN+rVV10, with no dipole correction, the layer's gap is 1.74 eV with spin–orbit coupling and 2.04 eV without.", "The shortest contact between the crystal's layers is Ge–Ge, which may be partly a chemical bond, unlike those in the van der Waals crystals of our tests."]}, "run_times": {"this_property": ["r²SCAN+rVV10 single point, 11 runs: from 7 s (2 atoms, 36 k-points, cell with vacuum) to 42 s (4 atoms, 1,568 k-points) on 4 vCPUs (AMD EPYC), summing to 3.8 min.", "r²SCAN+rVV10 single point, 2 runs (4 atoms, 1,568 k-points): 19 to 31 s each on 16 vCPUs (AMD EPYC).", "r²SCAN+rVV10 relaxation in a fixed cell, 4 runs (2 atoms, 196 k-points, cell with vacuum): from 14 s (4 steps) to 18 s (5 steps) on 4 vCPUs (AMD EPYC), summing to 61 s.", "r²SCAN+rVV10 single point with band energies, 6 runs (2 atoms, 36 k-points, cell with vacuum): from 10 s to 14 s (both of those: bands at 33 k-points) on 4 vCPUs (AMD EPYC), summing to 71 s.", "HSE06 single point with band energies (2 atoms, 72 k-points, bands at 3 k-points, cell with vacuum): 17 s on 16 vCPUs (AMD EPYC).", "HSE06 single point with band energies (4 atoms, 196 k-points, bands at 3 k-points): 53 s on 16 vCPUs (AMD EPYC).", "r²SCAN+rVV10+SOC single point with band energies (2 atoms, 36 k-points, bands at 11 k-points, cell with vacuum): 12 s on 4 vCPUs (AMD EPYC).", "r²SCAN+rVV10+SOC single point with band energies (2 atoms, 36 k-points, with a search for the band edges over many further k-points, cell with vacuum): 6 s on 16 vCPUs (AMD EPYC).", "Together these used 59 vCPU-minutes."]}}